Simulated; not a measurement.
{"formula": "Ca2AlNbO6", "space_group": "P2_1/c", "property": "relaxed structure and ground state", "method": {"name": "B3LYP", "program": "dft", "in_general": "The crystal is relaxed with density functional theory in a plane-wave PAW code, using B3LYP, a hybrid functional that was fitted to molecules, with a fifth of exact exchange, with spin. DFT starts from a learned potential's guess (PET-MAD or PET-OMat) where that lies near the starting structure, and from the starting structure too where the guess goes far. A few collinear magnetic orders are tried wherever a moment survives, and the relaxation keeps the starting symmetry unless such an order lowers it. All this is at 0 K, for perfectly ordered crystals, without zero-point energy, spin–orbit coupling, a Hubbard U or long-range dispersion forces. Here r²SCAN relaxes each crystal first and searches its magnetic orders. B3LYP then relaxes it again on a coarser k-mesh, and its energy is corrected to the usual mesh by the change that r²SCAN shows between the two. In HSE06, where we tested it, that leaves an error of about 2 meV per atom in an insulator, and up to 20 in a metal. Where both functionals give a crystal no moments and a gap of over 0.15 eV, and r²SCAN shows that the coarser mesh displaces its structure, that is corrected in the same way."}, "structure": {"cell": {"a": 5.389, "b": 5.463, "c": 9.348, "beta": 125.07}, "sites": [["Ca", "4e", 0.2411, 0.0369, 0.749], ["Al", "2a", 0, 0, 0], ["Nb", "2d", 0.5, 0, 0.5], ["O", "4e", 0.171, 0.2173, 0.4622], ["O", "4e", 0.2443, 0.7102, 0.4613], ["O", "4e", 0.3187, 0.0174, 0.2457]], "relaxed_in": "B3LYP", "starting_structure": "a calculated one from the Open Quantum Materials Database", "before_relaxation": {"space_group": "P2_1/c", "cell": {"a": 5.363, "b": 5.446, "c": 9.312, "beta": 125.04}, "sites": [["Ca", "4e", 0.2407, 0.04, 0.7487], ["Al", "2a", 0, 0, 0], ["Nb", "2d", 0.5, 0, 0.5], ["O", "4e", 0.1633, 0.2154, 0.4607], ["O", "4e", 0.2447, 0.7045, 0.4599], ["O", "4e", 0.3197, 0.019, 0.2435]]}}, "values": {"volume_Å3_per_atom": 11.26, "density_g_per_cm3": 4.37, "formation_energy_eV_per_atom": -3.298, "band_gap_eV": 5.43, "least_direct_gap_eV": 5.49, "magnetic_order": "none"}, "notes_on_the_results": {"notes": ["Relaxed Ca₂AlNbO₆: space group P2_1/c, 20 atoms in the primitive cell, 11.26 Å³ per atom, 4.37 g/cm³", "Neighbours: Ca has 10 O (8 at 2.36 to 2.70 and 2 at 3.06 Å) [2 more O at 3.24 to 3.25 Å]. Al has 6 O (2 at 1.92 and 4 at 1.93 Å) [AlO₆ octahedron]. Nb has 6 O at 1.99 Å [NbO₆ octahedron]. O1 has 1 Al at 1.93 Å, 1 Nb at 1.99 Å (Al–O–Nb 156°) and 3 Ca (1 at 2.39, 1 at 2.60 and 1 at 2.67 Å). O2 has 1 Al at 1.93 Å, 1 Nb at 1.99 Å (Al–O–Nb 156°) and 3 Ca (1 at 2.39, 1 at 2.59 and 1 at 2.70 Å). O3 has 1 Al at 1.92 Å, 1 Nb at 1.99 Å (Al–O–Nb 156°) and 4 Ca (1 at 2.36, 1 at 2.47 and 2 at 3.06 Å). The shortest Ca–Al distance is 3.17 Å, Ca–Nb 3.18 Å, Ca–Ca 3.78 Å and Al–Nb 3.83 Å.", "Formation energy: −3.298 eV per atom, from fcc Ca (space group Fm-3m), fcc Al (space group Fm-3m), bcc Nb (space group Im-3m) and O₂ molecules.", "Magnetism: no moments.", "r²SCAN had relaxed the crystal to 11.06 Å³ per atom.", "Band gap (B3LYP): 5.43 eV, indirect, from a point near k = (0.4, 0.33, −0.4) to Γ. The least direct gap is 5.49 eV, at Γ. On this structure r²SCAN's gap is 4.01 eV, and its least direct gap is 4.05 eV. Here k is in the reciprocal axes of the conventional cell."]}, "run_times": {"this_calculation": ["r²SCAN single point, 2 runs (20 atoms): 6 s (18 k-points) and 41 s (36 k-points, spin-polarised) on 4 vCPUs (Intel Xeon).", "r²SCAN single point, 2 runs (20 atoms, 200 k-points): 5 s each on 16 vCPUs (AMD EPYC).", "r²SCAN relaxation (20 atoms, 36 k-points, 6 steps): 9 s on 16 vCPUs (AMD EPYC).", "B3LYP relaxation (20 atoms, 18 k-points, 6 steps): 2.6 min on 16 vCPUs (Intel Xeon).", "r²SCAN single point with band energies (20 atoms, 36 k-points, bands at 97 k-points): 7 s on 16 vCPUs (AMD EPYC).", "r²SCAN single point with band energies (20 atoms, 36 k-points, bands at 32 k-points): 13 s on 4 vCPUs (Intel Xeon).", "B3LYP single point with band energies (20 atoms, 24 k-points, bands at 3 k-points): 2.1 min on 16 vCPUs (AMD EPYC).", "Together these used 87 vCPU-minutes."]}}